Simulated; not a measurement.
{"formula": "Ir5AuZn6", "space_group": "Immm", "property": "orbital make-up of the electronic states", "method": {"name": "r²SCAN, with Löwdin's projections of the states", "program": "our DFT code", "known_error": "In our tests on 61 crystals, our DFT code and VASP agreed within 0.05 eV on a centre and 1 point on a share nine times in ten, but another choice of orbitals often changes a share by 10 to 60% of itself, and typically moves a centre by 0.1 eV, or by 0.3 for an early metal's d and 0.7 for a metal's p."}, "notes": ["Our DFT code projects the states on free atoms' orbitals, made orthogonal by Löwdin's method, and our own script averages over energy, so counts and shares are approximate.", "A shell's centre is the mean energy of the middle 80% of its filled states, over all its element's atoms, and its marks are the means around their 10% and 90% points. Its count includes its share of the bonds, so a formally empty shell has one too.", "In our tests against measurement (in arXiv:1505.05245 and arXiv:2007.11150), r²SCAN put the d states of Zn and Cd 1.6 to 3.2 eV too high.", "Energies are from the Fermi level, and states are counted down to −12 eV, or −17 for Zn 3d. A shell may have gaps between its marks, so its centre is a mean and needn't be a level. Weight in a distant band can pull a mark far out, and the centre too.", "Densities of states are of both spins, and are converged to about 5%, except beside narrow peaks and in dips. Those at the Fermi level are averaged over about 0.1 eV, so beside a steep edge they take in its tail.", "The rest of the states lies in shells that aren't named, such as most elements' outer s, or in no orbital, as between the atoms. Most metals' empty p shells aren't projected on, so their neighbours' counts and shares take in part of that weight.", "These states are calculated without spin–orbit coupling, which would split Au 5d and Ir 5d."], "values": {"filled_shells": {"Ir 5d": {"electrons_per_atom": 8.5, "centre_eV": -2.27, "lower_mark_eV": -5.6, "upper_mark_eV": -0.5}, "Au 5d": {"electrons_per_atom": 9.7, "centre_eV": -5.18, "lower_mark_eV": -7.4, "upper_mark_eV": -2.9}, "Zn 3d": {"electrons_per_atom": 10.0, "centre_eV": -6.94, "lower_mark_eV": -7.5, "upper_mark_eV": -5.7}}, "states_at_the_fermi_level_per_eV_per_atom": 0.34, "mean_states_per_eV_per_atom_in_ranges_from_the_fermi_level": {"−1.5 to 0 eV": 1.01, "−0.3 to 0 eV": 0.53, "0 to 0.3 eV": 0.3, "0 to 1.5 eV": 0.22}, "shares_at_the_fermi_level_percent": {"Ir 5d": 67, "Zn 3d": 3, "Au 5d": 3, "the rest": 27}, "states_at_the_fermi_level_per_eV_per_atom_of_its_element": {"Ir 5d": 0.55, "Au 5d": 0.11, "Zn 3d": 0.02}}, "structure": {"cell": {"a": 4.255, "b": 6.088, "c": 12.763}, "sites": [["Ir", "2a", 0, 0, 0], ["Ir", "4i", 0, 0, 0.3371], ["Ir", "4j", 0.5, 0, 0.1673], ["Au", "2d", 0.5, 0, 0.5], ["Zn", "4h", 0, 0.2605, 0.5], ["Zn", "8l", 0, 0.2445, 0.17]], "relaxed_in": "r²SCAN", "starting_structure": "a calculated one from the Alexandria database"}, "ground_state": {"method": "r²SCAN", "program": "our DFT code", "energy_above_hull_meV_per_atom": 37, "magnetic_order": "none"}, "notes_on_the_results": {"notes": ["Within 1.5 eV of the Fermi level the density of states, per eV and atom and averaged over about 0.1 eV, is highest (1.22) at −0.55 eV. Within 1.5 eV of the Fermi level it is lowest (0.13) at +0.90 eV.", "The remaining notes are on the crystal's structure and ground state.", "Spin–orbit coupling takes the ground state's density of states at the Fermi level from 0.34 to 0.42 per eV per atom."]}, "run_times": {"this_property": ["Our DFT code, r²SCAN single point with density of states (12 atoms, 9×9×9 k-mesh, 16×16×16 k-mesh for the density of states): 54 s on 16 vCPUs (Intel Xeon)."]}}